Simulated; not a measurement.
{"formula": "Sc2ZrNi3", "space_group": "Cmmm", "property": "electric field gradients and quadrupole couplings", "method": {"name": "r²SCAN", "program": "our DFT code", "known_error": "In our tests on 74 crystals, 83 quadrupole couplings of various elements lay typically 10% from the measured ones, and within 25% four times in five, though small ones can be far off."}, "notes": ["The gradients are for atoms at rest. Vzz is the tensor's principal value of largest size. A coupling is the size of eQVzz/h, for the isotope's tabulated quadrupole moment Q (Stone, IAEA, INDC(NDS)-0833, 2021). A site's number counts its element's sites in the structure's order."], "caution": "Some of these results are doubtful; see the notes after them.", "structure": {"cell": {"a": 4.469, "b": 13.537, "c": 3.159}, "sites": [["Sc", "4i", 0, 0.3301, 0], ["Zr", "2a", 0, 0, 0], ["Ni", "2c", 0.5, 0, 0.5], ["Ni", "4j", 0, 0.1581, 0.5]], "relaxed_in": "r²SCAN", "starting_structure": "a calculated one from the Alexandria database"}, "values": {"sites": {"Sc": {"Vzz_1e21_V_per_m2": 0.35, "asymmetry": 0.91, "Vzz_axis": "along c", "isotope": "45Sc", "quadrupole_coupling_size_MHz": 1.85, "highest_NQR_line_MHz": 0.361}, "Zr": {"Vzz_1e21_V_per_m2": 1.1, "asymmetry": 0.32, "isotope": "91Zr", "quadrupole_coupling_size_MHz": 4.67, "highest_NQR_line_MHz": 1.37}, "Ni1": {"Vzz_1e21_V_per_m2": -1.1, "asymmetry": 0.54, "isotope": "61Ni", "quadrupole_coupling_size_MHz": 4.31, "highest_NQR_line_MHz": 2.25}, "Ni2": {"Vzz_1e21_V_per_m2": -0.6, "asymmetry": 0.32, "isotope": "61Ni", "quadrupole_coupling_size_MHz": 2.36, "highest_NQR_line_MHz": 1.2}}}, "ground_state": {"method": "r²SCAN", "program": "our DFT code", "energy_above_hull_meV_per_atom": 37, "magnetic_order": "none"}, "notes_on_the_results": {"notes": ["The gradient at Ni1 and Ni2 is less sure than the known error says. In our repeats of gradients over 0.3 × 10²¹ V/m² that passed our other checks, our DFT code's and VASP's sizes differed by over a quarter at 17 of 48 sites of Ni and 12 of 44 of Ir, against 4% of all others.", "At Zr, Ni1 and Ni2, a coarser mesh of k-points may change the gradient by up to a quarter, or by 0.04 × 10²¹ V/m² where it is small.", "Where the asymmetry is near 1, Vzz's sign and axis say little."]}, "run_times": {"this_property": ["Our DFT code, r²SCAN single point with electric field gradients (6 atoms, 3,888 k-points): 19 s on 16 vCPUs (AMD EPYC).", "Our DFT code, r²SCAN single point with electric field gradients (6 atoms, 1,920 k-points): 31 s on 4 vCPUs (AMD EPYC).", "Together these used 7.1 vCPU-minutes."]}}